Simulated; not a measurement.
{"formula": "LaMgRh4", "space_group": "F-43m", "property": "plasma frequency and Fermi velocity", "method": {"name": "r²SCAN", "program": "The DFT code and BoltzTraP2 26.3.1", "known_error": "In our tests on 28 metals, its plasma frequencies missed the measured ones by 13% in the median and were mostly too high, most of all in the magnets Fe and FeSn, at 1.7 and 2.6 times the measured."}, "notes": ["BoltzTraP2 interpolated the bands from 73 irreducible k-points. The sums over the Fermi surface are at 300 K, without spin–orbit coupling. The plasma frequency is Drude's, unscreened. All electrons are taken to have one mean free path λ, which isn't calculated. Correlations that make electrons heavier are left out."], "structure": {"cell": {"a": 7.499}, "sites": [["La", "4a", 0, 0, 0], ["Mg", "4c", 0.25, 0.25, 0.25], ["Rh", "16e", 0.6243, 0.6243, 0.6243]], "relaxed_in": "r²SCAN", "starting_structure": "a calculated one from the Alexandria database"}, "values": {"plasma_frequency_eV": 4.01, "rms_fermi_velocity_1e5_m_per_s": 3.8, "resistivity_times_mean_free_path_1e-16_ohm_m2": 12.2}, "ground_state": {"method": "r²SCAN", "program": "dft", "energy_above_hull_meV_per_atom": 66, "magnetic_order": "none"}, "notes_on_the_results": {"notes": ["On their own k-mesh, these sums have 0.75 states per eV and atom at the Fermi level."]}, "run_times": {"this_property": ["r²SCAN single point with band energies, 3 runs (6 atoms, 432 k-points): from 9 s (bands at 35 k-points) to 31 s (bands at 320 k-points) on 4 vCPUs (AMD EPYC), summing to 52 s.", "BoltzTraP2, band interpolation and Boltzmann transport, 2 runs (6 atoms, 6 bands): 5 s (35 irreducible k-points) and 5 s (73 irreducible k-points) on 4 vCPUs (Intel Xeon).", "Together these used 4.1 vCPU-minutes."]}}